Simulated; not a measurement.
{"formula": "RbSb2Po4", "space_group": "P-1", "property": "point defect", "of": {"defect": "Sb vacancy", "site": ["Sb", "2i", 0.1523, 0.2013, 0.5275]}, "method": {"name": "HSE06 supercell at one k-point, with the atoms held where r²SCAN+rVV10 left them after a search in PBEsol, and corrected for its size", "program": "VASP 6.6.1, with our DFT code for the band gap and the permittivities, and pydefect 0.10.1 for the correction", "known_error": "This sort of defect wasn't checked systematically, but donors' levels deeper than 0.1 eV were 0.3 eV from measured ones on average, and anion vacancies' 0.5 eV."}, "notes": ["Charges from +3 to −3 were calculated, in a supercell of 56 atoms whose images lie 13.3 Å apart. There, at one mean-value k-point, away from Γ, VASP relaxed 19 defect structures with PBEsol, and then, with r²SCAN+rVV10, the best at each charge that the defect held. A relaxation stops, often at its first step in the second functional, once it is predicted to gain under 4 meV more in the first or 8 meV in the second, and that gain is counted. One that runs out of steps may have up to 50 meV left. The size correction (after Kumagai and Oba) uses a static permittivity of 23 to 80 by axis. Of two sites it is on the one that is lowest at a charge of +1, by 0.32 eV in PBEsol. Its other charges were started only there, and on another site its levels may differ.", "Only the nearest neighbours are listed, so longer bonds may be left out.", "The remaining notes are on the crystal's structure and ground state.", "Nearly all the compounds of Po from which the hull is built are copies of like elements' compounds, so a missing competing phase is likelier than usual.", "The ground state's band edges weren't searched for again with spin–orbit coupling, so its gap with that may be too wide. The ground state's two gaps alone don't show whether spin–orbit coupling has inverted the bands.", "Without spin–orbit coupling, the gap in r²SCAN+rVV10 of a compound of Pb, Bi or Po can be far wider than the real one, as it is in PbTe and Bi₂Te₃."], "caution": "Some of these results are doubtful; see the notes after them.", "structure": {"cell": {"a": 7.032, "b": 7.656, "c": 10.478, "alpha": 79.26, "beta": 83.03, "gamma": 74.39}, "sites": [["Rb", "2i", 0.1681, 0.1928, 0.0564], ["Sb", "2i", 0.1523, 0.2013, 0.5275], ["Sb", "2i", 0.4591, 0.6063, 0.6516], ["Po", "2i", 0.0883, 0.4925, 0.7103], ["Po", "2i", 0.2341, 0.8636, 0.3738], ["Po", "2i", 0.3374, 0.9441, 0.7648], ["Po", "2i", 0.3815, 0.6213, 0.0971]], "relaxed_in": "r²SCAN+rVV10", "starting_structure": "a guess, made by putting other elements into another crystal's structure, with its cell estimated from like compounds, by learned potentials and a fit to DFT's volumes"}, "values": {"host_band_gap_eV": 0.51, "stable_charges": null, "transition_levels": [{"charges": "0/-1", "above_valence_band_eV": null, "below_conduction_band_eV": null}, {"charges": "-1/-3", "above_valence_band_eV": null, "below_conduction_band_eV": null}]}, "ground_state": {"method": "r²SCAN+rVV10", "program": "our DFT code", "energy_above_hull_meV_per_atom": 18, "magnetic_order": "none"}, "notes_on_the_results": {"notes": ["VASP then ran HSE06 on three of the defect's structures and on the perfect cell, with the atoms held. Those are the states that were stable in r²SCAN or might become so, and the hybrid hasn't tested any other charge. The valence-band top is the perfect cell's highest level, moved by r²SCAN's step from its k-point to the true top, and the gap of 0.5 eV is HSE06's by our DFT code. These values leave out spin–orbit coupling, which narrows the ground state's gap by 0.06 eV.", "As the Fermi level rises through the gap, the defect's charge seems to go from 0 to −1, then −3. (0/−1) is shallow: no deeper state of its hole was found, and a hydrogen-like model with a calculated band mass of 0.35 free-electron masses binds it by under 0.01 eV. (−1/−3) isn't settled: at a charge of −2, its hole might trap itself in so polar a crystal, and no distortion that would trap it was calculated. Whatever that state's energy, the charges −1 and −3 cross 0.50 eV above the valence-band top and 0.00 eV below the conduction-band bottom. The charge of −1 may not be stable at all, since the state at a charge of −2 may lie lower. No positive state was found to be stable in the gap.", "Counting from the valence-band top, the study from r²SCAN+rVV10's energies, in the same gap, has (0/−1) shallow, under 0.01 eV from the valence-band top by a hydrogen-like model; (−1/−3) unsettled at 0.49 eV.", "At a charge of −1, one Po atom nearby moves 1.1 Å towards the site, and then has 1 Sb at 3.00 Å and 3 Po at 3.16 to 3.59 Å. At a charge of −3, its 5 nearest Po (at first 2.92 to 3.36 Å away) move by up to 0.1 Å outwards and 0.4 Å inwards.", "In HSE06 some of the charge is in a band at a charge of 0, so that state is left out.", "These further numbers aren't settled. A state at a charge of 0 isn't counted, since some of the charge is in a band. If it is counted, then by HSE06's own states, at 0, −1 and −3, (0/−1) lies 0.04 eV inside the valence band. The energy of so spread a hole depends on the cell. At its one k-point, the perfect crystal's highest filled level lies 0.17 eV below the valence-band top, and the hole gains up to 0.06 eV by exchange with itself."]}, "run_times": {"this_property": ["Our DFT code, r²SCAN single point (14 atoms, 18 k-points): 34 s on 4 vCPUs (Intel Xeon).", "Our DFT code, r²SCAN single point (14 atoms, 90 k-points): 42 s on 16 vCPUs (Intel Xeon).", "Our DFT code, r²SCAN single point with band energies, 5 runs (14 atoms): from 12 s (40 k-points, bands at 4 k-points) to 89 s (48 k-points, bands at 146 k-points) on 16 vCPUs, summing to 3.1 min.", "Our DFT code, HSE06 single point with band energies (14 atoms, 24 k-points, bands at 9 k-points): 3.3 min on 32 vCPUs (AMD EPYC).", "Our DFT code, r²SCAN DFPT Γ-point phonons, permittivity and Born charges with their ground state (14 atoms, 90 k-points): 1.8 h on 32 vCPUs (Intel Xeon).", "Our DFT code, r²SCAN DFPT Γ-point phonons with their ground state (14 atoms, 315 k-points): 9.4 h on 16 vCPUs (Intel Xeon).", "pydefect, finite-size charge corrections, 22 runs: 2 to 4 s each on 4 vCPUs, summing to 56 s.", "Its runs, timed or not, include those on the perfect crystal, and the semilocal search for the defect's structures."]}}